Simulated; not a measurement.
{"formula": "Rb3V5O14", "space_group": "P31m", "property": "Raman spectrum", "method": {"name": "harmonic modes at Γ, from force constants, Born charges and Raman tensors by perturbation theory in r²SCAN, with Placzek's formula for a powder's areas at 532 nm and 300 K, off resonance", "program": "The DFT code, with our own scripts for the modes, their symmetries and their areas", "known_error": "In our tests on 40 insulators, half of 110 measured Raman lines were met within 1.4%, and nine in ten within 7%; the line of largest area was the one that is measured strongest in 8 of 10 crystals (whose spectra we took from memory), and no efficiency was set against a measured one."}, "notes": ["Strongest means of largest area. Widths aren't calculated, and a narrow line may stand taller.", "Only a few kinds of bond are examined in naming a mode's motion, so it may also stretch others.", "Stability away from Γ wasn't calculated.", "The remaining notes are on the crystal's structure and ground state.", "In our tests on thirteen oxides of pentavalent V, the gap in r²SCAN was from 13% narrower than the measured one to 30% wider, and more often wider."], "caution": "Some of these results are doubtful; see the notes after them.", "values": {"lines_allowed_by_symmetry": 33, "strongest_line_cm-1": 710, "strongest_line_percent_of_area": 13, "strongest_line_efficiency_1e-9_per_cm_per_sr": 330, "total_efficiency_1e-9_per_cm_per_sr": 2600, "lines": [{"frequency_cm-1": 55, "symmetry": "E", "area_percent_of_strongest": 20, "kinetic_energy_and_motion": "Rb 70%, O 21%"}, {"frequency_cm-1": 58, "symmetry": "A1", "area_percent_of_strongest": 30, "kinetic_energy_and_motion": "Rb 94%"}, {"frequency_cm-1": 76, "symmetry": "E", "area_percent_of_strongest": 8, "kinetic_energy_and_motion": "Rb 83%"}, {"frequency_cm-1": 80, "symmetry": "A1", "area_percent_of_strongest": 18, "kinetic_energy_and_motion": "O 61%, Rb 20%, V 19%"}, {"frequency_cm-1": 88, "symmetry": "E", "area_percent_of_strongest": 9, "kinetic_energy_and_motion": "Rb 60%, O 23%, V 17%"}, {"frequency_cm-1": 97, "symmetry": "E", "area_percent_of_strongest": 16, "kinetic_energy_and_motion": "O 52%, Rb 32%, V 16%"}, {"frequency_cm-1": 105, "symmetry": "A1", "area_percent_of_strongest": 9, "kinetic_energy_and_motion": "Rb 50%, O 32%, V 18%"}, {"frequency_cm-1": 127, "symmetry": "E", "area_percent_of_strongest": 23, "kinetic_energy_and_motion": "O 61%, V 22%, Rb 17%"}, {"frequency_cm-1": 148, "symmetry": "E", "area_percent_of_strongest": 12, "kinetic_energy_and_motion": "O 75%, V 25%"}, {"frequency_cm-1": 169, "symmetry": "E", "area_percent_of_strongest": 15, "kinetic_energy_and_motion": "O 67%, V 32%"}, {"frequency_cm-1": 213, "symmetry": "A1", "area_percent_of_strongest": 14, "kinetic_energy_and_motion": "O 54%, V 46%"}, {"frequency_cm-1": 221, "symmetry": "E", "area_percent_of_strongest": 14, "kinetic_energy_and_motion": "O 78%, V 22%"}, {"frequency_cm-1": 250, "symmetry": "E", "area_percent_of_strongest": 3, "kinetic_energy_and_motion": "O 86%"}, {"frequency_cm-1": 286, "symmetry": "A1", "area_percent_of_strongest": "<1", "kinetic_energy_and_motion": "O 96%"}, {"frequency_cm-1": 302, "symmetry": "E", "area_percent_of_strongest": 2, "kinetic_energy_and_motion": "O 83%, V 16%"}, {"frequency_cm-1": 306, "symmetry": "E", "area_percent_of_strongest": 49, "kinetic_energy_and_motion": "O 63%, V 37%"}, {"frequency_cm-1": 350, "symmetry": "E", "area_percent_of_strongest": 12, "kinetic_energy_and_motion": "O 77%, V 23%"}, {"frequency_cm-1": 356, "symmetry": "E", "area_percent_of_strongest": 33, "kinetic_energy_and_motion": "O 89%"}, {"frequency_cm-1": 369, "symmetry": "E", "area_percent_of_strongest": 15, "kinetic_energy_and_motion": "O 82%, V 18%"}, {"frequency_cm-1": 373, "symmetry": "A1", "area_percent_of_strongest": 3, "kinetic_energy_and_motion": "O 87%"}, {"frequency_cm-1": 384, "symmetry": "E", "area_percent_of_strongest": 74, "kinetic_energy_and_motion": "O 84%, V 16%"}, {"frequency_cm-1": 431, "symmetry": "E", "area_percent_of_strongest": 47, "kinetic_energy_and_motion": "O 75%, V 25%"}, {"frequency_cm-1": 437, "symmetry": "A1", "area_percent_of_strongest": 13, "kinetic_energy_and_motion": "O 62%, V 38%"}, {"frequency_cm-1": 473, "symmetry": "E", "area_percent_of_strongest": 68, "kinetic_energy_and_motion": "O 50%, V 50%; stretches V–O"}, {"frequency_cm-1": 497, "symmetry": "A1", "area_percent_of_strongest": 35, "kinetic_energy_and_motion": "O 81%, V 19%"}, {"frequency_cm-1": 522, "symmetry": "A1", "area_percent_of_strongest": 11, "kinetic_energy_and_motion": "O 52%, V 48%"}, {"frequency_cm-1": 657, "symmetry": "E", "area_percent_of_strongest": 27, "kinetic_energy_and_motion": "O 76%, V 24%; stretches V–O"}, {"frequency_cm-1": 710, "symmetry": "E", "area_percent_of_strongest": 100, "kinetic_energy_and_motion": "O 59%, V 41%; stretches V–O"}, {"frequency_cm-1": 882, "symmetry": "A1", "area_percent_of_strongest": 45, "kinetic_energy_and_motion": "O 87%; stretches V–O"}, {"frequency_cm-1": 908, "symmetry": "E", "area_percent_of_strongest": 2, "kinetic_energy_and_motion": "O 80%, V 19%; stretches V–O"}, {"frequency_cm-1": 966, "symmetry": "A1", "area_percent_of_strongest": 2, "kinetic_energy_and_motion": "O 79%, V 21%; stretches V–O"}, {"frequency_cm-1": 1000, "symmetry": "E", "area_percent_of_strongest": 5, "kinetic_energy_and_motion": "O 77%, V 23%; stretches V–O"}, {"frequency_cm-1": 1015, "symmetry": "A1", "area_percent_of_strongest": 43, "kinetic_energy_and_motion": "O 74%, V 26%; stretches V–O"}], "optical_modes_by_where_symmetry_allows_them": {"Raman and infrared": "12A1 + 21E", "neither Raman nor infrared": "9A2"}, "mean_electronic_permittivity": 4.03}, "structure": {"cell": {"a": 8.657, "c": 5.373}, "sites": [["Rb", "3c", 0.3855, 0, 0], ["V", "2b", "1/3", "2/3", 0.4774], ["V", "3c", 0.7701, 0, 0.4939], ["O", "2b", "1/3", "2/3", 0.7801], ["O", "3c", 0.1676, 0, 0.4336], ["O", "3c", 0.7461, 0, 0.789], ["O", "6d", 0.1688, 0.7081, 0.3667]], "relaxed_in": "r²SCAN", "starting_structure": "a measured one from the Crystallography Open Database"}, "ground_state": {"method": "r²SCAN", "program": "dft", "energy_above_hull_meV_per_atom": 0, "magnetic_order": "none"}, "notes_on_the_results": {"notes": ["The line at 384 cm⁻¹ is 74% as strong as the strongest, so the calculation's error could make them change places.", "For the three strongest lines, the sites with at least 15% of the kinetic energy are: O4 (54%) and V1 (36%) in the E line at 710 cm⁻¹; O4 (50%) and O2 (29%) in the E line at 384 cm⁻¹; V2 (45%), O2 (29%) and O4 (18%) in the E line at 473 cm⁻¹. An element's sites are numbered in the structure's order.", "With a least direct gap of only 2.47 eV in r²SCAN, the Raman strengths are rough, and in our test a gap of 1.2 eV gave ZnO the wrong strongest line. They grow fast as a gap narrows, so any error in the gap shows in them, and a laser of 2.33 eV that is near the real gap, or above it, gives other strengths, by resonance.", "Polar modes are given at their transverse frequencies, with only the Raman area that is scattered within about 15 cm⁻¹ of those. Their longitudinal and oblique waves scatter at other frequencies, up to 1055 cm⁻¹, and are left out of the lines, the total and the shares."]}, "run_times": {"this_property": ["r²SCAN DFPT Γ-point phonons, permittivity and Born charges with their ground state (22 atoms, 80 k-points, further k-points of its own for the field's response): 66 s on 16 vCPUs (AMD EPYC).", "r²SCAN DFPT Raman tensors and χ⁽²⁾ with their ground state (22 atoms, 45 k-points, further k-points of its own for the field's response): 2.4 min on 16 vCPUs (Intel Xeon).", "Together these used 56 vCPU-minutes."]}}